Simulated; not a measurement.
{"material": "amorphous Ba₀.₈Ti₀.₂O₁.₂ on GaN", "family": "amorphous insulators on GaN and silicon carbide", "design": {"channel": "GaN", "host": "Ba", "guest": "Ti", "share": 0.2, "nitrogen": 0}, "what": "one cell of amorphous Ba₀.₈Ti₀.₂O₁.₂", "formula": "Ba32Ti8O48", "method": "Quenched from the melt with the learned potential PET-MAD, which also gave the vibrations, and relaxed with its cell in r²SCAN (our DFT code). The gap with vibrations is from one snapshot, so its difference from the gap at rest is noisy. A gap is at Γ. It passes over one filled level for every 20 anions, and up to as many empty ones that are spread over fewer than ten atoms. The optical permittivity is from r²SCAN in VASP.", "check_against_measurements": {"summary": "Barriers for holes were compared with 18 photoemission values from three groups, mostly of simple oxides on GaN. A change of insulator within one group's values was 0.63 eV off, against 1.03 eV for predicting no change, but among the metal oxides alone it was hardly better than predicting no change. Barriers for electrons failed the same check (1.6 eV off, no better than no change), and oxynitrides, the interface's own dipole and the other properties are unchecked.", "properties": {"barrier for holes": {"bar": "missed, with an error in a change of 0.63 eV, where 0.5 was allowed and predicting no change gives 1.03", "least_change_taken_as_resolved": "0.65 eV"}}, "failed": {"barrier for electrons": "an error in a change of 1.63 eV, against a bar of 0.50 and 1.60 for predicting no change"}}, "known_limit": "Against 12 measured cases on GaN and SiC, ten of this method's conduction edges were within about 0.8 eV, as often high as low. MgO's was about 3 eV too low, and that of an oxide of Al and Ti 1.5 eV too high. So a change in the barrier for electrons between insulators was no better than predicting none.", "caveats": ["By our own rule, a cell is partly crystallised if its cations' strongest Bragg peak is over half a perfect crystal's. Glassy ones have 0.15 to 0.4 of it, and some lie between.", "The hybrid's gaps of these glasses can miss those of real films by about 2 eV either way. Silica's is 9.9 eV against a measured 8.9 (Afanas'ev and Stesmans, 2000), and MgO's barriers on GaN are 2.3 eV for holes and 0.1 for electrons, against a measured 1.2 and 2.8 (Supardan and colleagues, 2019)."], "quench_ps": 13.8, "partly_crystallised": false, "density_g_cm3": 4.672, "optical_permittivity_zz": 3.36, "gap_ev": {"r2scan": 2.841, "hse06": 3.678, "dielectric_dependent_pbe0": 4.775, "dielectric_dependent_pbe0_with_vibrations": 4.503}, "cations": {"Ba": {"anions_around": 5.312, "median_bond_angstrom": 2.691}, "Ti": {"anions_around": 4.0, "median_bond_angstrom": 1.823}}, "largest_force_left_ev_angstrom": 0.023, "structure_from_learned_potential": {"lattice_angstrom": [[12.53, 0.0, 0.0], [0.0, 12.53, 0.0], [0.0, 0.0, 12.53]], "sites_fractional": [["Ti", 0.2234, 0.3144, 0.76], ["Ba", 0.5449, 0.3266, 0.1833], ["Ti", 0.9071, 0.8255, 0.2195], ["O", 0.4108, 0.6497, 0.0318], ["Ba", 0.5489, 0.3129, 0.7707], ["Ti", 0.2759, 0.8446, 0.2596], ["O", 0.5698, 0.9086, 0.5526], ["O", 0.2417, 0.4067, 0.6484], ["Ba", 0.5756, 0.5826, 0.9321], ["Ti", 0.7364, 0.3398, 0.9837], ["Ba", 0.755, 0.6154, 0.2398], ["Ba", 0.107, 0.6486, 0.1808], ["O", 0.4191, 0.9675, 0.9239], ["O", 0.8479, 0.4246, 0.9473], ["Ba", 0.0599, 0.8401, 0.449], ["Ba", 0.118, 0.2807, 0.5316], ["O", 0.6946, 0.4857, 0.7545], ["Ba", 0.2774, 0.1372, 0.9743], ["O", 0.9722, 0.9492, 0.2521], ["O", 0.3965, 0.2037, 0.1248], ["O", 0.7297, 0.2404, 0.8759], ["O", 0.6015, 0.7058, 0.3706], ["Ba", 0.7899, 0.0819, 0.1909], ["Ti", 0.897, 0.1225, 0.5266], ["O", 0.9383, 0.8586, 0.8025], ["Ba", 0.3453, 0.0212, 0.736], ["Ba", 0.3023, 0.4878, 0.9733], ["O", 0.178, 0.9855, 0.8738], ["O", 0.2267, 0.2646, 0.3769], ["Ti", 0.5961, 0.5911, 0.4573], ["O", 0.5282, 0.1087, 0.7486], ["Ba", 0.295, 0.8032, 0.9372], ["Ba", 0.7982, 0.044, 0.8461], ["O", 0.8841, 0.6342, 0.7336], ["Ba", 0.4381, 0.6298, 0.2307], ["O", 0.0266, 0.0601, 0.4991], ["O", 0.5976, 0.3884, 0.9852], ["Ba", 0.5531, 0.1018, 0.973], ["O", 0.8903, 0.8294, 0.5775], ["O", 0.7038, 0.6178, 0.5571], ["O", 0.2117, 0.6153, 0.8571], ["O", 0.4606, 0.5845, 0.5037], ["Ba", 0.8059, 0.761, 0.9425], ["Ba", 0.7208, 0.3115, 0.4214], ["O", 0.7647, 0.8449, 0.2268], ["O", 0.3661, 0.8125, 0.6914], ["O", 0.945, 0.7228, 0.3147], ["O", 0.6743, 0.2931, 0.6082], ["Ba", 0.8359, 0.3282, 0.712], ["O", 0.4189, 0.8572, 0.2507], ["Ba", 0.2552, 0.6372, 0.6718], ["Ba", 0.0276, 0.5301, 0.8923], ["O", 0.125, 0.482, 0.0733], ["O", 0.2362, 0.9462, 0.3561], ["O", 0.673, 0.6609, 0.0794], ["O", 0.0852, 0.7591, 0.6423], ["O", 0.3874, 0.4423, 0.2462], ["O", 0.2038, 0.1825, 0.6985], ["Ba", 0.5938, 0.1105, 0.5539], ["Ba", 0.0664, 0.0089, 0.7142], ["O", 0.2477, 0.7172, 0.3229], ["O", 0.7601, 0.2844, 0.1165], ["Ba", 0.2331, 0.3303, 0.1912], ["Ba", 0.5573, 0.8717, 0.7612], ["Ba", 0.054, 0.9561, 0.0316], ["Ba", 0.4208, 0.8007, 0.4904], ["O", 0.7823, 0.0785, 0.4478], ["Ba", 0.9868, 0.2617, 0.0125], ["O", 0.2052, 0.8356, 0.1325], ["O", 0.1018, 0.3447, 0.8378], ["O", 0.6694, 0.7029, 0.7834], ["Ba", 0.1142, 0.0945, 0.3042], ["O", 0.5299, 0.2326, 0.3867], ["Ba", 0.3972, 0.3791, 0.4409], ["O", 0.6755, 0.9124, 0.9359], ["O", 0.8869, 0.1178, 0.6719], ["Ti", 0.7368, 0.608, 0.7016], ["O", 0.9521, 0.7694, 0.0921], ["Ba", 0.733, 0.8557, 0.4512], ["O", 0.3395, 0.3108, 0.8477], ["Ba", 0.4389, 0.0808, 0.2787], ["O", 0.9125, 0.2651, 0.5024], ["O", 0.8993, 0.0818, 0.0091], ["Ti", 0.9491, 0.7667, 0.6902], ["O", 0.6277, 0.486, 0.3612], ["O", 0.1277, 0.1571, 0.1094], ["Ba", 0.58, 0.8533, 0.1125], ["O", 0.5996, 0.0517, 0.1656]]}, "structure_after_r2scan": {"lattice_angstrom": [[13.072, -0.049, 0.113], [-0.049, 12.455, -0.132], [0.113, -0.132, 12.108]], "sites_fractional": [["Ti", 0.2238, 0.3232, 0.7537], ["Ba", 0.5449, 0.3213, 0.1918], ["Ti", 0.9092, 0.8171, 0.2127], ["O", 0.4043, 0.6441, 0.0255], ["Ba", 0.5544, 0.3069, 0.7755], ["Ti", 0.2763, 0.8385, 0.2711], ["O", 0.5741, 0.9003, 0.5531], ["O", 0.2362, 0.4142, 0.6372], ["Ba", 0.5679, 0.5765, 0.9247], ["Ti", 0.7402, 0.3331, 0.9935], ["Ba", 0.7608, 0.5996, 0.2183], ["Ba", 0.1051, 0.6477, 0.1877], ["O", 0.4163, 0.9676, 0.9177], ["O", 0.8527, 0.4113, 0.9516], ["Ba", 0.0488, 0.8488, 0.449], ["Ba", 0.1103, 0.2842, 0.5235], ["O", 0.7003, 0.4935, 0.7488], ["Ba", 0.283, 0.1388, 0.9664], ["O", 0.9734, 0.942, 0.2429], ["O", 0.4001, 0.1956, 0.1246], ["O", 0.7227, 0.2339, 0.8807], ["O", 0.6104, 0.7006, 0.3519], ["Ba", 0.79, 0.0721, 0.1878], ["Ti", 0.8976, 0.1257, 0.5203], ["O", 0.9405, 0.8731, 0.8167], ["Ba", 0.3424, 0.0172, 0.723], ["Ba", 0.283, 0.4946, 0.9664], ["O", 0.1851, 0.9865, 0.8649], ["O", 0.2274, 0.2516, 0.3737], ["Ti", 0.6084, 0.5899, 0.4456], ["O", 0.518, 0.1104, 0.7435], ["Ba", 0.2968, 0.8093, 0.9446], ["Ba", 0.8008, 0.0448, 0.8434], ["O", 0.8777, 0.6495, 0.7395], ["Ba", 0.4363, 0.6232, 0.2305], ["O", 0.0247, 0.0686, 0.4899], ["O", 0.6119, 0.3921, 0.9965], ["Ba", 0.5507, 0.0952, 0.9802], ["O", 0.887, 0.8461, 0.5874], ["O", 0.7062, 0.6327, 0.5506], ["O", 0.1897, 0.6313, 0.8667], ["O", 0.4778, 0.5779, 0.491], ["Ba", 0.7939, 0.7714, 0.9485], ["Ba", 0.7217, 0.3029, 0.4157], ["O", 0.7734, 0.8413, 0.2106], ["O", 0.3631, 0.8071, 0.691], ["O", 0.9391, 0.7209, 0.3176], ["O", 0.6795, 0.2847, 0.613], ["Ba", 0.8323, 0.3315, 0.7153], ["O", 0.4142, 0.8529, 0.2567], ["Ba", 0.234, 0.6509, 0.6736], ["Ba", 0.0169, 0.5406, 0.9032], ["O", 0.1156, 0.4756, 0.0841], ["O", 0.2369, 0.9343, 0.3786], ["O", 0.666, 0.6604, 0.0694], ["O", 0.0749, 0.7719, 0.6446], ["O", 0.3929, 0.435, 0.2577], ["O", 0.2016, 0.1888, 0.6925], ["Ba", 0.5987, 0.1046, 0.5513], ["Ba", 0.0677, 0.0235, 0.7118], ["O", 0.2524, 0.7041, 0.3212], ["O", 0.7564, 0.2788, 0.1306], ["Ba", 0.2439, 0.3276, 0.1911], ["Ba", 0.5503, 0.8729, 0.7687], ["Ba", 0.051, 0.9492, 0.0161], ["Ba", 0.4306, 0.7899, 0.4903], ["O", 0.7875, 0.0753, 0.4421], ["Ba", 0.9996, 0.2681, 0.0162], ["O", 0.2016, 0.8487, 0.146], ["O", 0.1117, 0.3592, 0.8406], ["O", 0.6676, 0.7087, 0.7872], ["Ba", 0.1254, 0.0785, 0.2925], ["O", 0.5238, 0.2312, 0.3982], ["Ba", 0.3933, 0.3764, 0.457], ["O", 0.669, 0.9248, 0.9438], ["O", 0.8929, 0.1259, 0.6712], ["Ti", 0.7388, 0.6186, 0.6998], ["O", 0.9539, 0.7513, 0.0832], ["Ba", 0.7362, 0.8466, 0.452], ["O", 0.3377, 0.3245, 0.8389], ["Ba", 0.4336, 0.0793, 0.2873], ["O", 0.9083, 0.2686, 0.4941], ["O", 0.9096, 0.0846, 0.0022], ["Ti", 0.9451, 0.7807, 0.6988], ["O", 0.6486, 0.4812, 0.3521], ["O", 0.1368, 0.1578, 0.1025], ["Ba", 0.5834, 0.8484, 0.133], ["O", 0.5988, 0.0486, 0.182]]}, "run_times": ["r²SCAN and HSE06 on the channel's crystal in our DFT code (4 atoms): 11 s on 16 vCPUs (Intel Xeon).", "melt, quench and vibrations of the glass with PET-MAD, 6 runs (88 atoms): 567 to 1,671 s each on 4 vCPUs (AMD EPYC, Intel Xeon).", "r²SCAN relaxation of the glass in our DFT code, 6 runs (88 atoms): 471 to 1,022 s each on 16 vCPUs (Intel Xeon).", "levels of the glass in our DFT code, once with HSE06 and twice with dielectric-dependent PBE0, 6 runs (88 atoms): 453 to 738 s each on 16 vCPUs (Intel Xeon).", "melt and quench of the insulator on the channel with PET-MAD, 10 runs (276 atoms): 852 to 2,366 s each on 16 vCPUs (AMD EPYC).", "r²SCAN relaxation of the stack in our DFT code, 10 runs (366 atoms): 873 to 1,919 s each on 16 vCPUs (Intel Xeon)."]}